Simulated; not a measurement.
{"formula": "La10RuAl3", "space_group": "P6_3/mmc", "property": "electric field gradients and quadrupole couplings", "method": {"name": "r²SCAN", "program": "dft", "known_error": "In our tests on 74 crystals, none a known magnet or with a U, 83 quadrupole couplings lay typically 10% from the measured ones, but small ones can be far off, and in four salts with nearly degenerate d orbitals Fe's Mössbauer splittings were mostly 1.6 to 3 times too large."}, "notes": ["The gradients are for atoms at rest. Vzz is the tensor's principal value of largest size. A coupling is the size of eQVzz/h, for the isotope's tabulated quadrupole moment Q (Stone, IAEA, INDC(NDS)-0833, 2021). A site's number counts its element's sites in the structure's order.", "At La1, La2, La3 and Ru, a coarser mesh of k-points may change the gradient by up to a quarter, or by 0.04 × 10²¹ V/m² where it is small.", "The gradients are those of the magnetic state, whose order, uneven filling of the orbitals or slight distortion can give a site a gradient or an asymmetry that the structure's symmetry forbids. Where it makes a site's atoms differ, the largest is given. An NQR line leaves out the hyperfine field of that order, which would split it.", "The remaining notes are on the crystal's structure and ground state.", "r²SCAN can give a metal moments that are too large, or that the real one lacks, and can choose the wrong order."], "structure": {"cell": {"a": 10.088, "c": 10.058}, "sites": [["La", "2a", 0, 0, 0], ["La", "6h", 0.5414, 0.0828, 0.25], ["La", "12k", 0.2056, 0.4112, 0.067], ["Ru", "2c", "1/3", "2/3", 0.25], ["Al", "6h", 0.884, 0.768, 0.25]], "relaxed_in": "r²SCAN", "starting_structure": "a guess, made by putting other elements into another crystal's structure, and relaxing or resizing it with learned potentials"}, "values": {"sites": {"La1": {"Vzz_1e21_V_per_m2": -16.4, "asymmetry": 0.0, "isotope": "139La", "quadrupole_coupling_size_MHz": 81.6, "highest_NQR_line_MHz": 17.5}, "La2": {"Vzz_1e21_V_per_m2": -7.08, "asymmetry": 0.21, "isotope": "139La", "quadrupole_coupling_size_MHz": 35.3, "highest_NQR_line_MHz": 7.52}, "La3": {"Vzz_1e21_V_per_m2": 4.62, "asymmetry": 0.19, "isotope": "139La", "quadrupole_coupling_size_MHz": 23.0, "highest_NQR_line_MHz": 4.91}, "Ru": {"Vzz_1e21_V_per_m2": 5.6, "asymmetry": 0.0, "isotope": "101Ru", "quadrupole_coupling_size_MHz": 62.3, "highest_NQR_line_MHz": 18.7}, "Al": {"Vzz_1e21_V_per_m2": 1.38, "asymmetry": 0.53, "Vzz_axis": "at right angles to c", "isotope": "27Al", "quadrupole_coupling_size_MHz": 4.9, "highest_NQR_line_MHz": 1.4}}}, "ground_state": {"method": "r²SCAN", "program": "dft", "energy_above_hull_meV_per_atom": 62, "magnetic_order": "ferromagnetic"}, "notes_on_the_results": {"notes": ["By Löwdin's projections, Al's p orbital along the axis of Vzz holds 0.67 electrons, and the two across it 0.79 each on average. These counts move charge from anions to cations, so they compare only between sites with like neighbours, and to about 0.03 electron. In our tests an imbalance of under 0.2 electron followed the gradient poorly."]}, "run_times": {"this_property": ["r²SCAN single point with electric field gradients, 2 runs (28 atoms, spin-polarised): 71 s (4×4×4 k-mesh) and 83 s (5×5×5 k-mesh) on 16 vCPUs (Intel Xeon).", "r²SCAN single point (28 atoms, 5×5×5 k-mesh, spin-polarised): 48 s on 16 vCPUs (AMD EPYC).", "Together these used 54 vCPU-minutes."]}}